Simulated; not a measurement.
{"title": "BH₃(g) → BH₂* + H*, at two bonded surface atoms (bare Si and bare C) on otherwise H-covered 4H-SiC(11-20)", "sort": "dissociative adsorption", "process": "epitaxy on 4H-SiC from the vapour, or its doping, pretreatment or contamination", "equation": "BH₃(g) → BH₂* + H*", "surface": "H-covered 4H-SiC(11-20): the unreconstructed a-plane. Each dangling bond bears H, except at the reacting site. The site is two bonded surface atoms (Si and C), which are bare. What it costs to uncover a site isn't counted. In the equation, * marks a group on the surface.", "molecules": ["borane"], "series": [{"series": "dissociative adsorption, as the face changes (reaction: BH₃(g) → BH₂* + H*; crystal: 4H-SiC; cover of the other sites: H)", "what_changes": "the face", "here": "(11-20), at two bonded surface atoms (bare Si and bare C)"}, {"series": "dissociative adsorption, as the reaction changes (crystal: 4H-SiC; face: (11-20); cover of the other sites: H; at two bonded surface atoms (bare Si and bare C))", "what_changes": "the reaction", "here": "BH₃(g) → BH₂* + H*"}], "method": {"slab": "The slab has 5 atomic layers, and was built at the bulk's r²SCAN+rVV10 lattice constants. Its lowest layer is held, as is the underside's ending of H. The top's reconstruction and cover were chosen, and weren't tested against others. For this record DFT relaxed all but the 32 held atoms of the slab's 110 (Si₄₀C₄₀H₃₀), in a periodic cell of 10.65 by 10.07 Å at 90° (1.07 nm²) that is 25 Å high.", "dft": "Plane-wave PAW DFT in our DFT code, with a cutoff of 510 eV (around which the plane waves fade out), a 2×2 mesh of k-points shifted from Γ by 0.5 and 0.5 of a step, Gaussian smearing of 0.02 eV and a dipole correction. Each gas is one molecule in a box, at the same cutoff. Structures were converged on r²SCAN+rVV10's own forces, to 0.03 eV/Å unless a doubt says otherwise, by our optimiser, in which a learned potential only chooses the next point. Each energy is then a single point with a search for lower electronic states, magnetic ones included. The values in HSE06-D3(BJ), rev-vdW-DF2, RPBE and ωB97M-V are such single points on r²SCAN+rVV10's structures, and not those methods' own minima or saddles. RPBE has no dispersion term, so can put a state that dispersion binds, as it does a large adsorbed molecule, far too high.", "search": "Paths were searched with the potential PET-MAD (PET-MAD-S 1.6, learned from r²SCAN without spin), with D3(BJ) added. From 2 choices of reacting atoms it relaxed 80 poses with the bonds half made, tried to climb from 6 of them to saddles, and drove the bonds from 10 other starts, and found 5 paths, repeats included. The choices were of these sorts: BH₂ goes to the Si atom and H to the C atom; BH₂ goes to the C atom and H to the Si atom. One of the lowest paths was then tried in DFT. A lower path, or another reaction altogether, may exist. Any barrier between the gas and the path's start wasn't searched for in DFT.", "zero_point_terms": "They are harmonic, from the vibrations of 17 atoms at and around the reacting bonds, with all the others held. Each is for r²SCAN+rVV10's own states, and needn't suit a method whose value is between others."}, "known_errors": ["This sort of step missed our check against measurements. Against 3 measured activation energies of hydrides' and HCl's sticking on Si(001) and Ge(001), with zero-point terms added and the lowest of our mechanisms for each, r²SCAN+rVV10 was off by 0.33 eV on average (98% of their mean size), and too low in each. On the same structures the error was 0.26 eV (77%) in HSE06-D3(BJ), 0.21 eV (62%) in rev-vdW-DF2, 0.19 eV (57%) in RPBE. An apparent activation energy of sticking is only a rough measure of the saddle's energy from the gas.", "In 94 random steps of this kind, a second search with two to four times the tries found a path more than 0.1 eV lower, or one with no barrier, in 6, where barriers averaged 1.0 eV. Six slower ones hadn't ended, and neither search can find a mechanism that wasn't among its routes.", "On our structures, mostly of non-metals, VASP's single points repeated 133 of r²SCAN+rVV10's barriers to 0.008 eV on average (1% of their mean size), and 159 reaction energies to 0.012 eV (1%). A finer k-mesh moved such values by under 0.01 eV on average (under 1%), and by 0.17 eV at most.", "Energies are electronic ones, extrapolated to no smearing, with no zero-point, thermal or entropy terms and no spin–orbit coupling. They hold for this slab and coverage, and the slab's size wasn't varied for this case."], "doubts": ["Some of these results are doubtful; see the notes after them."], "reacting_bonds": {"site_and_mechanism": "BH₂ goes to the C atom and H to the Si atom", "bonds_to_form": ["B111–C8", "H112–Si9"], "bonds_to_break": ["B111–H112"]}, "outcome": "No barrier was found along this path. DFT followed it downhill to the reacted state. It starts 0.30 eV below the reactants apart, with the gas's nearest atom 2.7 Å from one of the surface's. The gas can also stay whole, as the adsorbed complex, and the barrier from that is unknown.", "values": [{"quantity": "barrier from the path's start to its end", "definition": "No saddle was found, in r²SCAN+rVV10. The other methods didn't test that.", "eV": {"r²SCAN+rVV10": 0.0}}, {"quantity": "adsorption energy", "definition": "The energy of the adsorbed complex less that of the reactants apart. It's negative where the gas binds, before it reacts. Only places near the reacting sites were searched.", "eV": {"r²SCAN+rVV10": -0.96, "HSE06-D3(BJ)": -1.02, "rev-vdW-DF2": -0.9, "RPBE": -0.5, "ωB97M-V": -0.82}, "agreement": "The slab's 4 methods with dispersion agree on the sign, and span 0.20 eV, or 21% of r²SCAN+rVV10's value. RPBE, without dispersion, has the same sign as r²SCAN+rVV10.", "zero_point_term_to_add_eV": {"r²SCAN+rVV10": 0.14}}, {"quantity": "reaction energy", "definition": "The energy of the path's end less that of the reactants apart. It's negative where the step releases energy. The product is the minimum in which this path ends, and may not be the lowest.", "eV": {"r²SCAN+rVV10": -3.18, "HSE06-D3(BJ)": -3.3, "rev-vdW-DF2": -3.03, "RPBE": -2.44, "ωB97M-V": -3.24}, "agreement": "The slab's 4 methods with dispersion agree on the sign, and span 0.27 eV, or 8% of r²SCAN+rVV10's value. RPBE, without dispersion, has the same sign as r²SCAN+rVV10.", "zero_point_term_to_add_eV": {"r²SCAN+rVV10": 0.15}}, {"quantity": "reaction energy to the lowest product found", "definition": "The same equation's energy, to the lowest product of a separate search over sites and conformers, which a learned potential proposed and DFT relaxed. No path to that product was calculated. This case's series take this value. Its route or site, before it relaxed: BH₂ goes to the C atom and H to the Si atom. In it C8 is bonded to B111, Si9, Si26 and Si6; Si9 is bonded to H112, C8, C23 and C11; B111 is bonded to H114, H113 and C8; H112 is bonded to Si9.", "eV": {"r²SCAN+rVV10": -3.26, "HSE06-D3(BJ)": -3.4, "rev-vdW-DF2": -3.14, "RPBE": -2.58, "ωB97M-V": -3.23}, "agreement": "The slab's 4 methods with dispersion agree on the sign, and span 0.26 eV, or 8% of r²SCAN+rVV10's value. RPBE, without dispersion, has the same sign as r²SCAN+rVV10."}], "states": {"about": "All of these are r²SCAN+rVV10's, unless a key names another method. An atom's number is its place in the cell, and a bonded neighbour is any atom within about 1.3 times the sum of the covalent radii, which at a saddle can be a mere contact. Energies count from the surface before the step, with any arriving gas far away. Stiff vibrations are the harmonic ones above 1300 cm⁻¹, of the atoms around the reacting bonds alone. A slab's gap and edges are those of the whole thin slab at its k-points, surface states and underside included, so they aren't the material's own. Those points omit Γ, so they can overstate even the slab's gap, and serve only to compare states. Where a molecule has no bound empty level, its LUMO is a state of its box. The dipole is the whole cell's, and is positive where its positive end is on top.", "in_order": [{"state": "the surface before the step", "is": "a minimum", "stiff_vibrations_per_cm": [2137, 2141, 2200, 3046], "bonded_neighbours_Å": {"C8": "Si9 1.73, Si6 1.82, Si26 1.84", "Si9": "C8 1.73, C11 1.83, C23 1.83"}, "bader_charges_e": {"C8": -2.76, "Si9": 2.71}, "gap_eV": {"r²SCAN+rVV10": 2.04, "HSE06-D3(BJ)": 2.71}, "band_edges_from_the_vacuum_eV": {"r²SCAN+rVV10": {"highest_filled": -5.06, "lowest_empty": -3.02}, "HSE06-D3(BJ)": {"highest_filled": -5.43, "lowest_empty": -2.73}}, "dipole_e_Å": -0.06}, {"state": "the arriving gas", "is": "a molecule of BH₃", "lengths_Å": {"B111–H112": 1.19}, "stiff_vibrations_per_cm": [2560, 2691, 2692], "bonded_neighbours_Å": {"B111": "H113 1.19, H114 1.19, H112 1.19", "H112": "B111 1.19"}, "bader_charges_e": {"B111": 1.93, "H112": -0.64}, "homo_lumo_gap_eV": {"r²SCAN+rVV10": 6.27, "HSE06-D3(BJ)": 7.17}}, {"state": "the adsorbed complex", "is": "a minimum off the path, the lowest that was found with the gas whole, which may lie at another site", "energy_eV": -0.96, "lengths_Å": {"B111–H112": 1.2, "B111–H107": 1.3, "B111–Si13": 2.34}, "stiff_vibrations_per_cm": [1629, 2022, 2147, 2206, 2483, 2553, 2591, 3042], "bonded_neighbours_Å": {"Si13": "H107 1.62, C12 1.84, C15 1.84, C27 1.89, B111 2.34", "H107": "B111 1.30, Si13 1.62", "B111": "H114 1.20, H112 1.20, H113 1.21, H107 1.30, Si13 2.34", "H112": "B111 1.20"}, "bader_charges_e": {"Si13": 2.88, "H107": -0.75, "B111": 1.81, "H112": -0.61, "sum over the atoms from the gas": -0.03}, "gap_eV": {"r²SCAN+rVV10": 2.03, "HSE06-D3(BJ)": 2.7}, "dipole_e_Å": -0.36, "other_bonds_since_the_reactants": "Si13–B111 and H107–B111 formed"}, {"state": "the path's start", "is": "no minimum, but the point from which DFT's free relaxation began, as the potential's search placed it", "energy_eV": -0.3, "lengths_Å": {"B111–C8": 3.28, "H112–Si9": 3.42, "B111–H112": 1.19}}, {"state": "the path's end", "is": "a minimum", "energy_eV": -3.18, "lengths_Å": {"B111–C8": 1.55, "H112–Si9": 1.49, "B111–H112": 2.87}, "stiff_vibrations_per_cm": [2142, 2145, 2149, 2176, 2538, 2595, 3041], "bonded_neighbours_Å": {"C8": "B111 1.55, Si9 1.88, Si6 1.88, Si26 1.90", "Si9": "H112 1.49, C11 1.87, C23 1.87, C8 1.88", "B111": "H113 1.20, H114 1.20, C8 1.55", "H112": "Si9 1.49"}, "bader_charges_e": {"C8": -2.85, "Si9": 2.88, "B111": 1.95, "H112": -0.71, "sum over the atoms from the gas": -0.06}, "gap_eV": {"r²SCAN+rVV10": 3.51, "HSE06-D3(BJ)": 4.17}, "dipole_e_Å": -0.11}]}, "structures": {"about": "Positions in Å of the reacting groups and the atoms that hold them, with the vacuum along +z. The slab is periodic in its plane, so two bonded atoms may be printed a cell apart. The minima and saddles are r²SCAN+rVV10's.", "the path's start": "Si6 6.22 2.57 13.35; C8 6.21 4.40 13.35; Si9 4.65 5.12 13.08; C11 4.46 6.92 13.30; C23 3.53 4.39 11.83; Si26 7.11 5.04 11.87; B111 6.12 5.08 16.55; H112 5.18 4.37 16.37; H113 7.22 4.63 16.51; H114 5.95 6.21 16.91", "the path's end": "Si6 6.22 2.51 13.32; C8 6.18 4.39 13.38; Si9 4.42 5.05 13.32; C11 4.46 6.92 13.32; C23 3.55 4.41 11.80; Si26 7.11 5.03 11.85; B111 6.55 4.61 14.87; H112 3.70 4.58 14.53; H113 7.33 3.90 15.45; H114 5.91 5.36 15.57"}, "notes_on_the_results": {"doubts": ["In the adsorbed complex the molecule is bonded to Si13, outside the named site. So a value that counts from or to that complex isn't this site's own."]}, "run_times": ["relaxations with the learned potential PET-MAD and D3(BJ) (110 atoms): 23 s on 8 vCPUs (AMD EPYC).", "search for the step's paths with the learned potential PET-MAD and D3(BJ) (114 atoms): 2,050 s on 16 vCPUs (AMD EPYC).", "r²SCAN+rVV10 relaxation in our DFT code, with the learned potential PET-MAD choosing the steps, 5 runs (110 to 114 atoms): 42 to 281 s each on 16 vCPUs (AMD EPYC, AMD EPYC 9755, Intel Xeon).", "r²SCAN+rVV10 single point in our DFT code, with a search for lower electronic states, 7 runs (110 to 114 atoms): 52 to 228 s each on 16 vCPUs (AMD EPYC, AMD EPYC 9755, Intel Xeon).", "r²SCAN+rVV10 relaxation of a molecule in our DFT code, with the learned potential PET-MAD choosing the steps (4 atoms): 18 s on 8 vCPUs (AMD EPYC).", "r²SCAN+rVV10 single point of a molecule in our DFT code, with a search for lower electronic states (4 atoms): 20 s on 8 vCPUs (AMD EPYC).", "r²SCAN+rVV10 search for saddles and their ends in our DFT code, with the learned potential PET-MAD choosing the steps (114 atoms): 201 s on 16 vCPUs (AMD EPYC 9R45).", "search for the lowest product with the learned potential PET-MAD and D3(BJ) (114 atoms): 397 s on 16 vCPUs (AMD EPYC).", "rev-vdW-DF2 single point in our DFT code, with a search for lower electronic states, 2 runs (110 to 114 atoms): 36 to 66 s each on 16 vCPUs (AMD EPYC, Intel Xeon).", "RPBE single point in our DFT code, with a search for lower electronic states, 2 runs (110 to 114 atoms): 34 to 43 s each on 16 vCPUs (AMD EPYC).", "HSE06-D3(BJ) single point in our DFT code, with a search for lower electronic states (114 atoms): 18 s on one H100.", "ωB97M-V single point in our DFT code, with a search for lower electronic states (114 atoms): 39 s on one H100.", "rev-vdW-DF2 single point of a molecule in our DFT code, with a search for lower electronic states (4 atoms): 9 s on 8 vCPUs (AMD EPYC).", "RPBE single point of a molecule in our DFT code, with a search for lower electronic states (4 atoms): 6 s on 8 vCPUs (AMD EPYC).", "HSE06-D3(BJ) single point of a molecule in our DFT code, with a search for lower electronic states (4 atoms): 12 s on 8 vCPUs (AMD EPYC).", "ωB97M-V single point of a molecule in our DFT code, with a search for lower electronic states (4 atoms): 25 s on 8 vCPUs (AMD EPYC).", "HSE06-D3(BJ) single point in our DFT code, with a search for lower electronic states (110 atoms): 262 s on 16 vCPUs (AMD EPYC).", "ωB97M-V single point in our DFT code, with a search for lower electronic states (110 atoms): 1,570 s on 16 vCPUs (AMD EPYC).", "rev-vdW-DF2 single points on 2 structures in our DFT code, with a search for lower electronic states (114 atoms): 214 s on 16 vCPUs (Intel Xeon).", "RPBE single points on 2 structures in our DFT code, with a search for lower electronic states (114 atoms): 96 s on 16 vCPUs (Intel Xeon).", "HSE06-D3(BJ) single points on 2 structures in our DFT code, with a search for lower electronic states (114 atoms): 756 s on 16 vCPUs (Intel Xeon).", "ωB97M-V single points on 2 structures in our DFT code, with a search for lower electronic states (114 atoms): 6,184 s on 16 vCPUs (Intel Xeon).", "r²SCAN+rVV10 force constants by finite differences in our DFT code, 3 runs (110 to 114 atoms): 465 to 628 s each on 16 vCPUs (AMD EPYC).", "r²SCAN+rVV10 force constants by finite differences in our DFT code (4 atoms): 39 s on 8 vCPUs (AMD EPYC)."]}